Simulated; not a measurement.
{"formula": "Ca2MnAl2Si3O12(OH)", "space_group": "P2_1/m", "property": "electric field gradients and quadrupole couplings", "method": {"name": "r²SCAN+U (U = 1.7 eV on Mn)", "program": "dft", "known_error": "In our tests on 74 crystals, none a known magnet or with a U, 83 quadrupole couplings lay typically 10% from the measured ones, but small ones can be far off, and in four salts with nearly degenerate d orbitals Fe's Mössbauer splittings were mostly 1.6 to 3 times too large."}, "notes": ["The gradients are for atoms at rest. Vzz is the tensor's principal value of largest size. A coupling is the size of eQVzz/h, for the isotope's tabulated quadrupole moment Q (Stone, IAEA, INDC(NDS)-0833, 2021). A site's number counts its element's sites in the structure's order.", "The gradients are those of the magnetic state, whose order, uneven filling of the orbitals or slight distortion can give a site a gradient or an asymmetry that the structure's symmetry forbids. Where it makes a site's atoms differ, the largest is given. An NQR line leaves out the hyperfine field of that order, which would split it.", "Our tests had no ²H. Where water or a CH₃, NH₃ or NH₄ group turns, a measured coupling is an average, and can be far smaller.", "The remaining notes are on the crystal's structure and ground state.", "In our tests on oxides, the gap in r²SCAN with a U missed measured ones by 0.5 eV on average, and was about as often too wide as too narrow.", "r²SCAN+U can choose the wrong magnetic order, or give one to a crystal that really has none."], "caution": "Some of these results are doubtful; see the notes after them.", "values": {"sites": {"Ca1": {"Vzz_1e21_V_per_m2": -4.79, "asymmetry": 0.52, "isotope": "43Ca", "quadrupole_coupling_size_MHz": 4.73, "highest_NQR_line_MHz": 0.985}, "Ca2": {"Vzz_1e21_V_per_m2": -4.68, "asymmetry": 0.21, "isotope": "43Ca", "quadrupole_coupling_size_MHz": 4.62, "highest_NQR_line_MHz": 0.984}, "Mn": {"Vzz_1e21_V_per_m2": 1.84, "asymmetry": 0.04, "isotope": "55Mn", "quadrupole_coupling_size_MHz": 14.7, "highest_NQR_line_MHz": 4.4}, "Al1": {"Vzz_1e21_V_per_m2": 1.79, "asymmetry": 0.63, "Vzz_axis": "towards a neighbouring O", "isotope": "27Al", "quadrupole_coupling_size_MHz": 6.33, "highest_NQR_line_MHz": 1.78}, "Al2": {"Vzz_1e21_V_per_m2": -2.0, "asymmetry": 0.75, "Vzz_axis": "towards a neighbouring O", "isotope": "27Al", "quadrupole_coupling_size_MHz": 7.09, "highest_NQR_line_MHz": 1.96}, "H": {"Vzz_1e21_V_per_m2": 3.78, "asymmetry": 0.03, "isotope": "2H", "quadrupole_coupling_size_MHz": 0.261, "highest_NQR_line_MHz": 0.198}, "Si1": {"Vzz_1e21_V_per_m2": -3.31, "asymmetry": 0.65}, "Si2": {"Vzz_1e21_V_per_m2": 2.34, "asymmetry": 0.45}, "Si3": {"Vzz_1e21_V_per_m2": 1.93, "asymmetry": 0.05}, "O1": {"Vzz_1e21_V_per_m2": 4.64, "asymmetry": 0.59, "isotope": "17O", "quadrupole_coupling_size_MHz": 2.87, "highest_NQR_line_MHz": 0.814}, "O2": {"Vzz_1e21_V_per_m2": 11.6, "asymmetry": 0.37, "isotope": "17O", "quadrupole_coupling_size_MHz": 7.19, "highest_NQR_line_MHz": 2.1}, "O3": {"Vzz_1e21_V_per_m2": 3.82, "asymmetry": 0.39, "isotope": "17O", "quadrupole_coupling_size_MHz": 2.36, "highest_NQR_line_MHz": 0.689}, "O4": {"Vzz_1e21_V_per_m2": 6.8, "asymmetry": 0.52, "isotope": "17O", "quadrupole_coupling_size_MHz": 4.21, "highest_NQR_line_MHz": 1.21}, "O5": {"Vzz_1e21_V_per_m2": 7.72, "asymmetry": 0.14, "isotope": "17O", "quadrupole_coupling_size_MHz": 4.78, "highest_NQR_line_MHz": 1.43}, "O6": {"Vzz_1e21_V_per_m2": 6.01, "asymmetry": 0.92, "isotope": "17O", "quadrupole_coupling_size_MHz": 3.72, "highest_NQR_line_MHz": 0.997}, "O7": {"Vzz_1e21_V_per_m2": 5.5, "asymmetry": 0.86, "isotope": "17O", "quadrupole_coupling_size_MHz": 3.4, "highest_NQR_line_MHz": 0.922}, "O8": {"Vzz_1e21_V_per_m2": 5.26, "asymmetry": 0.24, "isotope": "17O", "quadrupole_coupling_size_MHz": 3.25, "highest_NQR_line_MHz": 0.965}, "O9": {"Vzz_1e21_V_per_m2": 4.93, "asymmetry": 0.57, "isotope": "17O", "quadrupole_coupling_size_MHz": 3.05, "highest_NQR_line_MHz": 0.866}, "O10": {"Vzz_1e21_V_per_m2": 5.32, "asymmetry": 0.79, "isotope": "17O", "quadrupole_coupling_size_MHz": 3.3, "highest_NQR_line_MHz": 0.903}}}, "structure": {"cell": {"a": 8.834, "b": 5.698, "c": 10.131, "beta": 115.55}, "sites": [["Ca", "2e", 0.2473, 0.25, 0.3482], ["Ca", "2e", 0.4034, 0.25, 0.0713], ["Mn", "2e", 0.2959, 0.25, 0.7219], ["Al", "2a", 0, 0, 0], ["Al", "2c", 0, 0, 0.5], ["H", "2e", 0.0605, 0.25, 0.83], ["Si", "2e", 0.6602, 0.25, 0.4547], ["Si", "2e", 0.6833, 0.25, 0.7734], ["Si", "2e", 0.8138, 0.25, 0.1806], ["O", "2e", 0.0604, 0.25, 0.6322], ["O", "2e", 0.0891, 0.25, 0.934], ["O", "2e", 0.4882, 0.25, 0.3139], ["O", "2e", 0.5295, 0.25, 0.8178], ["O", "2e", 0.6104, 0.25, 0.5941], ["O", "2e", 0.9312, 0.25, 0.0915], ["O", "2e", 0.9554, 0.25, 0.3554], ["O", "4f", 0.2025, 0.5177, 0.1652], ["O", "4f", 0.2295, 0.5102, 0.5316], ["O", "4f", 0.3079, 0.5218, 0.8575]], "relaxed_in": "r²SCAN+U (U = 1.7 eV on Mn)", "starting_structure": "a calculated one from the Materials Project"}, "ground_state": {"method": "r²SCAN+U", "program": "dft", "energy_above_hull_meV_per_atom": 0, "magnetic_order": "antiferromagnetic"}, "notes_on_the_results": {"notes": ["By Löwdin's projections, Al1's p orbital along the axis of Vzz holds 0.40 electrons, and the two across it 0.42 each on average; Al2's p orbital along the axis of Vzz holds 0.44 electrons, and the two across it 0.42 each on average. These counts move charge from anions to cations, so they compare only between sites with like neighbours, and to about 0.03 electron. In our tests an imbalance of under 0.2 electron followed the gradient poorly.", "Where the asymmetry is near 1, Vzz's sign and axis say little.", "The remaining notes are on the crystal's structure and ground state.", "The electrons with a U may settle in several states, and this is the lowest that a search found in this cell."]}, "run_times": {"this_property": ["r²SCAN+U single point with electric field gradients (88 atoms, 48 k-points, spin-polarised): 2.7 min on 16 vCPUs (AMD EPYC).", "r²SCAN+U single point (88 atoms, 48 k-points, spin-polarised): 3.7 min on 16 vCPUs (AMD EPYC).", "Together these used 1.7 vCPU-hours."]}}